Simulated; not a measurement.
{"material": "amorphous Si₅₄Al₂₉B₁₇ oxide", "family": "silicate glasses and oxynitrides", "design": {"base": "Si", "second": "B", "second_percent": 17, "third": "Al", "third_percent": 29, "fourth": null, "fourth_percent": 0, "nitrogen": 0}, "nominal_atomic_percent": {"Al": 10.47, "B": 6.14, "O": 63.9, "Si": 19.49}, "method": "One cell of this glass, which learned potentials quenched from the melt and DFT then relaxed. One cell's values scatter about the glass's. Springs kept the hot anions from pairing. So fast a quench leaves more disorder than a real glass has, and the composition may really crystallise or unmix. VASP then calculated the cells in r²SCAN+rVV10 at one k-point, without spin. A cell counts as relaxed if no force is over 0.15 eV/Å. A learned potential proposes how the ions follow a strain or a field, and directions in which it slides are pinned. That can leave one cell's modulus a fifth too high. The moduli are Voigt's averages, an upper bound. Neighbours are counted within 1.32 times the cation's usual distance to its three nearest anions, and their means are over the cations. The mean bond length averages each kind of bond's median. The formation energy is from the elements' crystals and molecules, whose runs had their own cutoff and k-meshes, with no correction. The electrons' responses are plain r²SCAN's. The spectrum is of independent electrons on a finer mesh, with the empty bands raised by HSE06's shift. Tauc's line is fitted where α is 30,000 to 200,000 per cm, and no gap is given where it ends well below the cells' lowest transitions. The index is at 633 nm, from ε∞ in a finite field, with that spectrum's dispersion.", "check_against_measurements": {"summary": "Against measurements on dense films and bulk glasses of oxides and oxynitrides, this method's mean error, and its root-mean-square error in a change, were: density 1% low and 5% (45 cases); Young's modulus 18% low and 21% (29 cases); index 1% high and 3% (34 cases); dielectric constant κ 3% low and 37% (76 cases); Tauc gap 13% low and 23% (31 cases, and 1 with no value). Over amorphous materials of all sorts, they were 1% high and 2% for 50 bond lengths, and 1% high and 13% for 53 coordination numbers. No formation energy or thermal conductivity was compared.", "properties": {"density": {"bar": "met", "least_change_taken_as_resolved": "12%"}, "Young's modulus": {"bar": "missed, with an error in a change of 21% (23% among films), against a bar of 11% and 64% for predicting no change", "least_change_taken_as_resolved": "26%"}, "refractive index": {"bar": "missed, with an error in a change of 4.1% among films, against a bar of 3.5% and 19% for predicting no change", "least_change_taken_as_resolved": "7%"}, "dielectric constant κ": {"bar": "missed, with an error in a change of 37% (45% among films), against a bar of 15% and 90% for predicting no change", "least_change_taken_as_resolved": "57%"}, "Tauc gap": {"bar": "missed, with an error in a change of 23%, against a bar of 9% and 39% for predicting no change", "least_change_taken_as_resolved": "26%"}, "mean bond length": {"bar": "missed, with an error in a change of 2.7% among films, against a bar of 2% and 22% for predicting no change", "least_change_taken_as_resolved": "4%"}, "mean coordination number": {"bar": "missed, with an error in a change of 13% (15% among films), against a bar of 10% and 69% for predicting no change", "least_change_taken_as_resolved": "17%"}}}, "atoms_in_the_cell": {"Al": 10, "B": 6, "O": 62, "Si": 19}, "density_g_per_cm3": 2.446, "youngs_modulus_gpa": 83.237, "mean_coordination": 3.971, "mean_bond_length_angstrom": 1.64, "formation_energy_ev_per_atom": -2.92, "static_dielectric_constant": 5.159, "refractive_index": 1.531, "tauc_gap_ev": 6.663, "bulk_modulus_gpa": 53.373, "shear_modulus_gpa": 33.561, "electronic_dielectric_constant": 2.318, "hse06_gap_between_levels_at_gamma_ev": 5.672, "failures": [], "structure_from_the_learned_potential": {"cubic_cell_side_angstrom": 10.837, "positions_angstrom": {"Al": [[3.5, 6.118, 0.502], [9.446, 0.27, 10.249], [9.55, 10.628, 4.877], [9.21, 4.078, 2.435], [8.679, 6.047, 4.59], [1.472, 1.718, 0.097], [1.942, 4.032, 1.651], [0.405, 4.066, 9.365], [4.577, 3.309, 7.143], [6.593, 0.788, 5.8]], "B": [[9.046, 3.124, 10.499], [2.222, 8.99, 10.095], [3.958, 10.104, 0.838], [5.472, 2.372, 3.323], [3.491, 1.503, 2.053], [0.105, 4.563, 3.988]], "O": [[5.781, 3.553, 2.723], [9.862, 7.293, 4.771], [5.8, 1.94, 7.098], [2.198, 9.502, 8.867], [3.239, 4.108, 5.854], [1.346, 2.347, 5.615], [7.842, 7.432, 0.767], [2.882, 4.408, 3.136], [8.933, 9.848, 0.525], [1.117, 4.04, 7.784], [4.009, 0.58, 1.208], [9.119, 10.62, 8.61], [5.041, 9.312, 1.081], [8.328, 0.388, 6.054], [7.924, 8.444, 7.256], [3.844, 7.104, 1.835], [1.252, 3.492, 10.8], [10.388, 7.465, 1.089], [6.153, 5.539, 1.11], [1.043, 5.0, 4.854], [5.513, 10.516, 5.14], [3.186, 6.674, 7.406], [8.146, 5.727, 2.844], [6.007, 0.864, 9.802], [9.878, 9.437, 6.22], [1.353, 8.072, 5.84], [6.808, 0.992, 1.637], [1.585, 7.799, 10.256], [3.853, 4.38, 0.837], [4.176, 0.038, 8.062], [9.611, 4.534, 4.333], [9.71, 3.271, 9.353], [9.489, 8.043, 9.628], [10.744, 5.843, 9.735], [8.985, 3.994, 0.682], [3.805, 8.798, 6.02], [6.227, 7.6, 2.799], [7.474, 6.212, 5.818], [3.204, 6.516, 4.811], [2.319, 2.124, 1.712], [5.798, 7.068, 7.784], [4.121, 6.504, 9.803], [8.254, 6.095, 8.347], [8.456, 10.765, 3.525], [4.078, 9.146, 3.454], [4.94, 4.685, 8.026], [4.261, 1.811, 3.165], [3.178, 2.402, 7.54], [2.799, 9.598, 0.338], [8.32, 1.821, 10.544], [6.025, 3.087, 0.181], [0.256, 4.206, 2.64], [2.916, 0.2, 4.869], [2.412, 1.169, 9.627], [6.717, 10.55, 7.551], [1.588, 0.282, 7.106], [0.012, 0.889, 0.102], [8.712, 2.478, 2.833], [0.317, 0.267, 4.615], [6.532, 1.785, 4.114], [10.488, 7.05, 7.384], [1.723, 5.779, 0.886]], "Si": [[1.535, 0.714, 5.539], [6.743, 1.659, 0.163], [4.502, 6.224, 8.281], [2.86, 7.512, 6.065], [7.308, 6.939, 7.252], [9.13, 8.295, 0.359], [5.624, 0.63, 8.257], [2.661, 5.028, 4.553], [9.676, 6.746, 8.718], [4.084, 9.906, 4.88], [2.036, 3.238, 6.768], [2.578, 0.191, 8.393], [10.597, 7.949, 6.035], [7.767, 1.234, 2.951], [4.802, 8.26, 2.326], [0.661, 6.755, 0.167], [8.376, 10.022, 7.336], [7.102, 6.581, 1.893], [5.399, 4.133, 1.234]]}}, "structure_relaxed_by_dft": {"cubic_cell_side_angstrom": 10.809, "positions_angstrom": {"Al": [[3.468, 6.106, 0.513], [9.414, 0.283, 10.221], [9.524, 10.591, 4.846], [9.191, 4.055, 2.435], [8.645, 6.019, 4.579], [1.473, 1.71, 0.099], [1.941, 4.013, 1.65], [0.408, 4.063, 9.339], [4.561, 3.308, 7.129], [6.588, 0.809, 5.786]], "B": [[9.015, 3.126, 10.47], [2.236, 8.944, 10.046], [3.995, 10.068, 0.827], [5.467, 2.368, 3.322], [3.486, 1.489, 2.061], [0.118, 4.548, 3.987]], "O": [[5.765, 3.547, 2.711], [9.826, 7.267, 4.756], [5.77, 1.943, 7.079], [2.181, 9.444, 8.809], [3.255, 4.092, 5.839], [1.339, 2.357, 5.596], [7.804, 7.42, 0.768], [2.891, 4.385, 3.129], [8.883, 9.842, 0.522], [1.112, 4.065, 7.758], [4.002, 0.572, 1.209], [9.115, 10.597, 8.583], [5.082, 9.285, 1.102], [8.321, 0.4, 6.024], [7.904, 8.425, 7.228], [3.828, 7.093, 1.837], [1.257, 3.481, 10.765], [10.344, 7.463, 1.102], [6.132, 5.528, 1.097], [1.061, 4.996, 4.847], [5.51, 10.507, 5.123], [3.163, 6.657, 7.391], [8.131, 5.701, 2.835], [5.971, 0.838, 9.78], [9.852, 9.411, 6.196], [1.354, 8.047, 5.808], [6.777, 0.989, 1.635], [1.569, 7.775, 10.248], [3.825, 4.368, 0.83], [4.159, 0.022, 8.016], [9.593, 4.517, 4.333], [9.681, 3.279, 9.322], [9.452, 8.029, 9.606], [10.704, 5.829, 9.724], [8.944, 3.989, 0.688], [3.802, 8.79, 6.019], [6.212, 7.56, 2.829], [7.434, 6.186, 5.801], [3.231, 6.506, 4.797], [2.31, 2.11, 1.714], [5.769, 7.076, 7.767], [4.091, 6.493, 9.789], [8.219, 6.079, 8.329], [8.426, 10.698, 3.498], [4.058, 9.131, 3.451], [4.933, 4.681, 8.014], [4.255, 1.804, 3.17], [3.159, 2.412, 7.546], [2.868, 9.544, 0.283], [8.29, 1.82, 10.507], [5.998, 3.074, 0.172], [0.265, 4.181, 2.637], [2.916, 0.219, 4.864], [2.407, 1.131, 9.611], [6.712, 10.536, 7.519], [1.563, 0.291, 7.083], [0.006, 0.901, 0.104], [8.712, 2.445, 2.825], [0.316, 0.266, 4.586], [6.534, 1.787, 4.106], [10.463, 7.032, 7.37], [1.701, 5.761, 0.907]], "Si": [[1.525, 0.723, 5.515], [6.713, 1.644, 0.156], [4.482, 6.218, 8.268], [2.861, 7.501, 6.047], [7.277, 6.928, 7.231], [9.088, 8.287, 0.364], [5.602, 0.62, 8.227], [2.681, 5.021, 4.541], [9.644, 6.73, 8.701], [4.081, 9.895, 4.873], [2.029, 3.246, 6.751], [2.563, 0.168, 8.36], [10.573, 7.922, 6.015], [7.75, 1.213, 2.941], [4.798, 8.237, 2.339], [0.642, 6.738, 0.186], [8.371, 10.002, 7.305], [7.08, 6.558, 1.895], [5.375, 4.124, 1.223]]}}, "run_times": ["melt and quench on the learned potential PET-MAD-S 1.6 (with VASP's single points, to correct its pressure), 6 runs (97 atoms): 4,519 to 4,938 s each on 4 vCPUs (Intel Xeon).", "r²SCAN+rVV10 relaxation in VASP, 6 runs (97 atoms): 233 to 867 s each on 16 vCPUs (AMD EPYC, Intel Xeon).", "r²SCAN response to a field in VASP, 4 runs (97 atoms): 610 to 1,433 s each on 16 vCPUs (AMD EPYC, Intel Xeon).", "r²SCAN+rVV10 force constants in VASP, 4 runs (97 atoms): 387 to 766 s each on 16 vCPUs (AMD EPYC).", "r²SCAN+rVV10 elastic constants in VASP, 6 runs (97 atoms): 587 to 1,064 s each on 16 vCPUs (AMD EPYC, Intel Xeon).", "HSE06 levels in VASP, 4 runs (97 atoms): 97 to 496 s each on 16 vCPUs (AMD EPYC).", "r²SCAN optical spectrum in VASP, 4 runs (97 atoms): 393 to 819 s each on 16 vCPUs (AMD EPYC).", "r²SCAN response to a field in VASP (again, by damped steps, as the Born charges had missed their sum rule), 2 runs (97 atoms): 1,692 to 2,587 s each on 16 vCPUs (AMD EPYC)."]}